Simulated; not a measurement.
{"formula": "ZrCuAl", "space_group": "Imm2", "property": "orbital make-up of the electronic states", "method": {"name": "r²SCAN, with Löwdin's projections of the states", "program": "our DFT code", "known_error": "In our tests on 61 crystals, our DFT code and VASP agreed within 0.05 eV on a centre and 1 point on a share nine times in ten, but another choice of orbitals often changes a share by 10 to 60% of itself, and typically moves a centre by 0.1 eV, or by 0.3 for an early metal's d and 0.7 for a metal's p."}, "notes": ["Our DFT code projects the states on free atoms' orbitals, made orthogonal by Löwdin's method, and our own script averages over energy, so counts and shares are approximate.", "A shell's centre is the mean energy of the middle 80% of its filled states, over all its element's atoms, and its marks are the means around their 10% and 90% points. Its count includes its share of the bonds, so a formally empty shell has one too.", "Energies are from the Fermi level, and states are counted down to −12 eV, or −17 for Zr 4d and Al 3p. A shell may have gaps between its marks, so its centre is a mean and needn't be a level. Weight in a distant band can pull a mark far out, and the centre too.", "Densities of states are of both spins, and are converged to about 5%, except beside narrow peaks and in dips. Those at the Fermi level are averaged over about 0.1 eV, so beside a steep edge they take in its tail.", "The rest of the states lies in shells that aren't named, such as most elements' outer s, or in no orbital, as between the atoms. Most metals' empty p shells aren't projected on, so their neighbours' counts and shares take in part of that weight."], "structure": {"cell": {"a": 4.218, "b": 6.507, "c": 7.328}, "sites": [["Zr", "2a", 0, 0, 0], ["Zr", "2b", 0, 0.5, 0.0422], ["Cu", "4d", 0, 0.2126, 0.353], ["Al", "4d", 0, 0.2702, 0.6853]], "relaxed_in": "r²SCAN", "starting_structure": "a calculated one from the Alexandria database"}, "values": {"filled_shells": {"Zr 4d": {"electrons_per_atom": 3.1, "centre_eV": -1.83, "lower_mark_eV": -4.9, "upper_mark_eV": -0.2}, "Cu 3d": {"electrons_per_atom": 9.7, "centre_eV": -3.34, "lower_mark_eV": -4.0, "upper_mark_eV": -2.4}, "Al 3p": {"electrons_per_atom": 2.6, "centre_eV": -2.39, "lower_mark_eV": -5.4, "upper_mark_eV": -0.5}}, "states_at_the_fermi_level_per_eV_per_atom": 0.57, "mean_states_per_eV_per_atom_in_ranges_from_the_fermi_level": {"−1.5 to 0 eV": 0.76, "−0.3 to 0 eV": 0.71, "0 to 0.3 eV": 0.59, "0 to 1.5 eV": 0.43}, "shares_at_the_fermi_level_percent": {"Zr 4d": 67, "Al 3p": 15, "Cu 3d": 8, "the rest": 11}, "states_at_the_fermi_level_per_eV_per_atom_of_its_element": {"Zr 4d": 1.15, "Cu 3d": 0.13, "Al 3p": 0.25}}, "ground_state": {"method": "r²SCAN", "program": "our DFT code", "energy_above_hull_meV_per_atom": 48, "magnetic_order": "none"}, "notes_on_the_results": {"notes": ["Within 1.5 eV of the Fermi level the density of states, per eV and atom and averaged over about 0.1 eV, is highest (0.86) at −0.55 eV. It stays above half of that from −1.83 to +0.38 eV, which reaches beyond those 1.5 eV. Within 1.5 eV of the Fermi level it is lowest (0.33) at +0.50 eV.", "The remaining notes are on the crystal's structure and ground state.", "The crystal lies 48 meV per atom above another structure of this formula, one from Alexandria in space group P-62m."]}, "run_times": {"this_property": ["Our DFT code, r²SCAN single point with density of states (6 atoms, 10×10×10 k-mesh, 18×18×18 k-mesh for the density of states): 74 s on 16 vCPUs (Intel Xeon)."]}}